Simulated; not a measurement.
{"formula": "Ca2MgWO6", "space_group": "P2_1/c", "property": "a calculation that gave no result", "of": {"calculation": "a search for hops corrected by DFT", "settings": {"ion": "Mg", "by": "interstitial", "directions": 3}}, "method": {"name": "a search for hops corrected by DFT, for the crystal as relaxed in r²SCAN", "program": "UPET 0.3.1, and the DFT code"}, "notes": ["The remaining notes are on the crystal's structure and ground state.", "In a wide-gap oxide of Ti, V, Nb, Ta, Mo or W, the gap in r²SCAN is typically 0 to 15% below the measured edge of absorption, by our tests."], "structure": {"cell": {"a": 5.402, "b": 5.556, "c": 9.396, "beta": 124.95}, "sites": [["Ca", "4e", 0.2362, 0.0509, 0.7478], ["Mg", "2a", 0, 0, 0], ["W", "2d", 0.5, 0, 0.5], ["O", "4e", 0.17, 0.1953, 0.4563], ["O", "4e", 0.2589, 0.7162, 0.4509], ["O", "4e", 0.3483, 0.0276, 0.2595]], "relaxed_in": "r²SCAN", "starting_structure": "a measured one from the Crystallography Open Database"}, "ground_state": {"method": "r²SCAN", "program": "dft", "energy_above_hull_meV_per_atom": 0, "magnetic_order": "none"}, "notes_on_the_results": {"notes": ["No barrier is given for interstitial Mg in all three directions, since DFT didn't settle the saddle in 10 steps from the learned potential's structure. The search ran in the learned potential PET-MAD, in a supercell of 80 atoms that repeats every 10.8 Å, with the crystal's lattice held. The interstitial is made by adding Mg²⁺, against a uniform background charge. As the potential relaxes it, without DFT, the interstitial can rest in several forms. Form A is at (0.29, 0.75, 0.20), with 5 O at 1.86 to 2.14 Å, 2 Ca at 2.42 to 2.79 Å and 1 Mg at 2.47 Å. Form B, which is 0.55 eV higher, is at (0.01, 0.87, 0.24), with 5 O at 1.93 to 2.22 Å, 1 more O at 2.28 Å, 2 Ca at 2.49 to 2.83 Å, 2 W at 2.67 to 3.03 Å and 1 Mg at 2.57 Å (1 atom of Ca has moved 1.1 Å). Form C, which is 0.61 eV higher, is at (0.44, 0.08, 0.07), with 4 O at 1.87 to 1.90 Å, 1 Ca at 2.42 Å and 1 Mg at 2.42 Å. Form D, which is 0.58 eV higher, is a pair of Mg atoms 2.86 Å apart that share one Mg site. Energies are counted from the interstitial's lowest form, and the potential's values, with the same correction for the cell's size, are in brackets. Those values, all of the potential's other figures below and the lengths of the hops come from structures that the potential relaxed and DFT didn't. The interstitial's hops calculated in r²SCAN are one from form A to form B, of 2.91 Å, with its saddle at 1.19 eV (1.18); one from form B to form D, in which 2 atoms move together, by 3.15 and 1.42 Å, at 1.19 eV (1.17); one from form C to form C, in which 2 atoms move together, by 2.10 and 2.10 Å, at 1.66 eV (1.37). DFT's steps broke off before they had settled the saddle at 1.66 eV, so that energy is only the last step's, and is no result. The potential's own energies, on structures that it relaxed and DFT didn't, give 1.37 eV. DFT has no energy for the saddle that limits the path, so none of its figures counts as a value. In the supercell the potential has 1.00 eV for the saddle that limits its own easiest path, and on the same structures, with no atom moved, a second potential, PET-OMat, has 1.02 eV."]}, "run_times": {"this_calculation": ["The learned potential PET-MAD, relaxations and nudged elastic bands for an interstitial's hops, then single points of the smaller cell in PET-OMat (81 atoms, at least 19 paths, minima and saddles relaxed again with 321 atoms): 2.9 h on 16 vCPUs (Intel Xeon).", "The learned potential PET-MAD, finite-difference Hessian to precondition DFT's steps, 4 runs (81 atoms): 61 to 65 s each on 4 vCPUs (Intel Xeon), summing to 4.2 min.", "r²SCAN single point, 19 runs (81 atoms, 1 k-point, charged cell): 14 to 20 s each on 4 vCPUs (AMD EPYC), summing to 5.6 min.", "Together these used 47 vCPU-hours."]}}